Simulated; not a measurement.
{"formula": "SrMg9Cu3", "space_group": "C2/m", "property": "plasma frequency and Fermi velocity", "method": {"name": "r²SCAN", "program": "The DFT code and BoltzTraP2 26.3.1", "known_error": "In our tests on 28 metals, its plasma frequencies missed the measured ones by 13% in the median and were mostly too high, most of all in the magnets Fe and FeSn, at 1.7 and 2.6 times the measured."}, "notes": ["BoltzTraP2 interpolated the bands from 13057 irreducible k-points. The sums over the Fermi surface are at 300 K, without spin–orbit coupling. The plasma frequency is Drude's, unscreened. All electrons are taken to have one mean free path λ, which isn't calculated. Correlations that make electrons heavier are left out."], "values": {"plasma_frequency_eV": 4.79, "rms_fermi_velocity_1e5_m_per_s": 6.15, "resistivity_times_mean_free_path_1e-16_ohm_m2": 14.5, "lowest_plasma_frequency_eV": 4.44, "highest_plasma_frequency_eV": 5.13, "resistivity_times_mean_free_path_along_best_axis_1e-16_ohm_m2": 13.2, "resistivity_times_mean_free_path_along_worst_axis_1e-16_ohm_m2": 16.1}, "structure": {"cell": {"a": 5.486, "b": 14.381, "c": 7.172, "beta": 108.16}, "sites": [["Sr", "2a", 0, 0, 0], ["Mg", "2c", 0, 0, 0.5], ["Mg", "8j", 0.0859, 0.3864, 0.22], ["Mg", "8j", 0.1426, 0.1827, 0.3314], ["Cu", "2d", 0, 0.5, 0.5], ["Cu", "4e", 0.25, 0.25, 0]], "relaxed_in": "r²SCAN", "starting_structure": "a calculated one from the Alexandria database"}, "ground_state": {"method": "r²SCAN", "program": "dft", "energy_above_hull_meV_per_atom": 58, "magnetic_order": "none"}, "notes_on_the_results": {"notes": ["The plasma frequency is 5.13 eV at 11° from the normal to the bc plane, 4.77 at 11° from c and 4.44 along b, with a root mean square of 4.79. On their own k-mesh, these sums have 0.48 states per eV and atom at the Fermi level.", "The resistivity times λ is 13.2 × 10⁻¹⁶ Ω m² at 19° from the normal to the bc plane, 14.4 at 19° from c and 16.1 along b, with a harmonic mean of 14.5."]}, "run_times": {"this_property": ["r²SCAN single point with band energies, 24 runs (13 atoms, 192 k-points): from 15 s (bands at 98 k-points) to 51 s (bands at 1,306 k-points) on 16 vCPUs, summing to 13 min.", "BoltzTraP2, band interpolation and Boltzmann transport, 4 runs (13 atoms, 8 bands): from 6 s (98 irreducible k-points) to 25 s (1,646 irreducible k-points) on 4 vCPUs (AMD EPYC), summing to 49 s.", "BoltzTraP2, band interpolation and Boltzmann transport, 2 runs (13 atoms, 8 bands): 54 s (4,599 irreducible k-points) and 8.4 min (13,057 irreducible k-points) on 32 vCPUs (Intel Xeon).", "Together these used 8.4 vCPU-hours."]}}